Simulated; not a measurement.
{"formula": "Cu2InGaO4", "space_group": "P-3m1", "property": "self-trapping of a carrier as a small polaron", "of": {"carrier": "electron"}, "method": {"name": "r²SCAN supercell at one k-point, searched from several distortions in PBEsol, with the carrier's self-interaction avoided by taking its energy from an orbital of the distorted, neutral cell and its forces from a run with a twentieth of it", "program": "VASP 6.6.1, with our DFT code for the permittivities", "known_error": "In 34 cases in oxides and halides, of which only three were free holes, it agreed with measurement on whether a carrier traps itself."}, "notes": ["A starting distortion around a single atom was calculated for Cu, In and Ga, and for no other element.", "Only a few of the crystal's bonds and sites were distorted, so a trap elsewhere isn't ruled out.", "The remaining notes are on the crystal's structure and ground state.", "r²SCAN binds monovalent Cu in oxides too weakly against divalent Cu and the metal, by about 0.1 eV for each Cu atom in our test against measurement. So it makes Cu₂O unstable against CuO and Cu, though the real one is stable.", "r²SCAN puts Cu's and Ag's filled d levels too high, so such a compound's gap is typically 0.8 to 1.5 eV too narrow, and can close."], "structure": {"cell": {"a": 3.132, "c": 11.548}, "sites": [["Cu", "2d", "1/3", "2/3", 0.2584], ["In", "1a", 0, 0, 0], ["Ga", "1b", 0, 0, 0.5], ["O", "2d", "1/3", "2/3", 0.0992], ["O", "2d", "1/3", "2/3", 0.4177]], "relaxed_in": "r²SCAN", "starting_structure": "a calculated one from the Open Quantum Materials Database"}, "values": {"trapping_energy_eV": 0.0}, "ground_state": {"method": "r²SCAN", "program": "our DFT code", "energy_above_hull_meV_per_atom": 66, "magnetic_order": "none"}, "notes_on_the_results": {"notes": ["The supercell has 96 atoms, and its images lie 10.9 Å apart. In that cell, at one mean-value k-point, away from Γ, VASP relaxed four starting distortions with PBEsol, in which none bound the electron, and then the likeliest of them with r²SCAN. In r²SCAN, at that k-point, the undistorted cell's lowest empty orbital is 40% on Cu, 31% on O, 18% on In and 11% on Ga, counting only what lies within spheres about the atoms, which would miss much of it if it is s-like.", "No self-trapped electron was found. From the likeliest starting structure it spread too far to count as localised in both functionals, even when the forces that it exerts on the atoms were artificially increased. So the trapping energy is given as 0. A large polaron, wider than the cell, isn't ruled out."]}, "run_times": {"this_property": ["Our DFT code, r²SCAN single point (8 atoms, 144 k-points): 7 s on 4 vCPUs (Intel Xeon Platinum 8488C).", "Our DFT code, r²SCAN DFPT Γ-point phonons, permittivity and Born charges with their ground state (8 atoms, 225 k-points, further k-points of its own for the field's response): 33 s on 16 vCPUs (AMD EPYC).", "pydefect, finite-size charge corrections: 2 s on 4 vCPUs (Intel Xeon)."]}}